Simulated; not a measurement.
{"material": "amorphous SiO₂/largely crystalline HfO₂ with an oxide layer of 75% La and 25% P", "family": "dipole layers between amorphous silica and largely crystalline hafnia", "design": {"dopant": "La", "codopant": "P", "share": 25}, "added_cations_1e14_per_cm2": {"La": 5.44, "P": 1.81}, "method": "Learned potentials made this structure. NEP89 quenched the two films, and PET-MAD relaxed them, and then, with every mass set to 25 u, melted the middle of the stack at 5000 K, held it at 3200 K for 4.5 ps, cooled it to 1400 K in 9 ps and then to 100 K, and relaxed it. r²SCAN at 500 eV (PAW, Γ point, dipole correction) then relaxed it for up to 12 steps, towards 0.12 eV/Å. Atoms tagged 0 stayed where the potentials put them, and those tagged 2 moved as one body. The undoped stacks' and crystalline oxides' values were calculated beforehand in the DFT code, with the same PAW files. A threshold shift is the vacuum step of a blank, which is the same stack with a layer of HfO₂, less this stack's. In trials with P alone, no chain of bonds joined the silica to the hafnia in 3 of 16 cells. The shift of such a cell is that of two separate faces with the oxide between them, and not of a bonded gate stack.", "check_against_measurements": "This method missed its check: for six elements, differences between mean shifts were 0.32 V off, where 0.25 was allowed and predicting no change gives 0.44. That supports a large change's direction, and not its size. The other quantities are unchecked. No measured shift was compared for P.", "limits": "There is no silicon channel, gate metal or fixed charge, and the layer was put at the interface by hand. The potentials have no explicit long-range electrostatics. PET-MAD's energies favour large dipoles more than r²SCAN's do, so it probably exaggerates differences between layers. The slab's free faces can set its gap. The melt's height is fixed by an assumed volume for each oxide, which the added thickness mostly repeats.", "note": "This is one small glass. Its step scatters from glass to glass by 0.6 to 1.2 V, depending on the layer, so only the mean of many is a prediction. A state's shares are as the DFT code divides it among the atoms, and another division would give other shares.", "zero_of_the_shifts": "The blank only adds HfO₂ to HfO₂, which should shift nothing, yet its vacuum step lies 0.26 ± 0.05 V from that of the stack with no layer, for an unknown cause. So the zero of these shifts is unsure by about that much, and those from the blank were mostly more negative than the measured ones.", "threshold_shift_of_all_cells_V": {"mean": -0.515, "standard_error": 0.074, "cells": 128, "mean_from_the_stack_with_no_layer": -0.25}, "r2SCAN": {"vacuum_step_hafnia_less_silica_eV": -1.343, "slab_gap_eV": 3.805, "highest_filled_state_shares": {"Si": 0.04, "O": 0.96, "Hf": 0.0, "La": 0.0, "P": 0.0}, "lowest_empty_state_shares": {"Si": 0.0, "O": 0.39, "Hf": 0.6, "La": 0.0, "P": 0.0}, "threshold_shift_V": -0.799, "largest_force_left_eV_per_angstrom": 0.335, "dopants": {"La": {"effective_coordination_number": 5.19, "oxygen_bond_angstrom": 2.44, "share_of_its_oxygens_on_Si": 0.35, "share_of_its_oxygens_on_Hf": 0.42}, "P": {"effective_coordination_number": 3.95, "oxygen_bond_angstrom": 1.537, "share_of_its_oxygens_on_Si": 0.12, "share_of_its_oxygens_on_Hf": 0.25}}, "Si_O_Si_bridges": 44, "oxygens_on_one_Si": 9, "O_O_bonds": 0}, "structure_from_the_learned_potentials": {"cell_angstrom": [10.5, 10.5, 30.0], "elements": "Si Si O O O Si O Si Si O O Si O O Si O O O O O O Si O O Si Si Si Si O O O Si O O O O Si O Si O O O O O Si O O O Si O O Si O Si O O Si O O O Si O Si O O O O O Si O Si O Hf O Hf O O O O O O O O O Hf Hf Hf Hf O O O O O O O Hf Hf Hf O O O O O Hf Hf O O O O Hf O Hf O O O Hf O Hf Hf O Hf O O Hf O O O O Hf Hf Hf O Hf O O O O O Hf O Hf O O O O O O O La O O La O O P O O La O P O La La O O La", "tags": "1101001110111000010010110100001001100010000000110111110001011111001110111111111111212121212221121122212222212222121221221212122121211121211112221111111111111111111111", "positions_angstrom": [[9.159, 8.618, 10.374], [5.636, 7.487, 9.604], [6.332, 1.3, 5.356], [0.646, 7.672, 12.211], [5.314, 8.679, 8.564], [4.929, 1.329, 6.21], [7.886, 4.311, 11.855], [7.219, 3.641, 10.498], [1.322, 1.137, 13.93], [9.841, 3.925, 7.084], [5.756, 4.268, 10.534], [8.455, 4.997, 13.221], [10.202, 5.258, 10.424], [1.359, 10.039, 5.603], [8.41, 9.022, 7.551], [3.289, 8.158, 5.783], [5.456, 6.79, 6.58], [6.845, 9.836, 17.324], [3.045, 9.826, 7.796], [9.927, 9.384, 7.122], [4.395, 6.541, 10.143], [8.284, 3.799, 7.545], [1.153, 3.502, 11.709], [3.901, 9.018, 12.475], [10.483, 0.13, 6.248], [0.108, 9.169, 12.689], [7.74, 1.018, 6.131], [6.879, 6.454, 7.274], [4.402, 2.863, 6.29], [0.426, 1.409, 7.118], [1.526, 0.818, 15.518], [3.821, 6.833, 6.562], [3.861, 0.31, 5.52], [7.823, 1.497, 13.514], [10.376, 7.692, 9.868], [8.003, 7.577, 6.946], [0.567, 2.962, 7.51], [3.082, 6.84, 8.041], [0.843, 4.117, 10.277], [7.867, 2.301, 7.117], [8.279, 9.181, 9.143], [9.19, 0.723, 5.377], [6.716, 6.516, 8.894], [3.444, 5.372, 5.936], [4.472, 10.071, 8.569], [1.948, 3.514, 6.935], [9.862, 8.977, 14.098], [4.394, 10.319, 10.197], [2.856, 9.693, 6.166], [5.338, 2.315, 13.091], [7.085, 2.063, 10.989], [3.34, 5.732, 9.184], [5.941, 8.234, 11.017], [8.942, 2.231, 14.457], [8.104, 3.951, 9.137], [0.556, 2.949, 9.128], [3.469, 4.04, 6.886], [4.05, 4.231, 14.143], [7.447, 10.14, 6.913], [9.853, 5.718, 12.842], [6.615, 1.504, 12.446], [6.103, 10.473, 12.282], [10.08, 6.674, 11.271], [9.64, 9.741, 11.462], [3.98, 4.497, 8.391], [5.157, 0.792, 7.744], [2.142, 5.13, 10.018], [4.188, 1.879, 15.575], [5.067, 9.554, 11.476], [7.414, 4.981, 6.849], [4.084, 2.588, 14.13], [8.539, 7.382, 11.328], [5.997, 3.488, 18.917], [1.174, 7.957, 18.75], [7.906, 1.332, 20.494], [7.076, 4.788, 19.906], [9.633, 0.606, 19.282], [7.446, 2.057, 18.675], [9.556, 7.792, 21.062], [2.956, 3.864, 17.024], [2.25, 5.42, 20.473], [6.751, 6.816, 16.48], [2.516, 9.439, 24.635], [5.983, 7.491, 20.91], [2.514, 2.754, 23.109], [2.587, 3.881, 19.225], [6.013, 8.003, 23.115], [7.969, 6.473, 20.526], [4.264, 6.6, 22.629], [5.951, 2.252, 20.874], [9.515, 9.435, 24.64], [7.764, 9.122, 22.822], [2.513, 1.378, 24.582], [9.569, 2.477, 21.023], [2.602, 2.123, 13.537], [4.266, 0.089, 24.207], [2.825, 9.052, 19.204], [2.75, 1.498, 16.95], [2.514, 6.629, 24.585], [0.764, 9.122, 22.819], [0.767, 6.601, 22.628], [2.319, 6.115, 16.091], [0.764, 3.872, 22.817], [6.014, 2.755, 23.11], [7.765, 0.088, 24.208], [2.512, 4.187, 24.636], [7.762, 6.602, 22.629], [4.332, 7.642, 18.789], [4.263, 1.351, 22.626], [7.765, 5.338, 24.208], [0.767, 1.35, 22.624], [9.514, 2.754, 23.109], [4.408, 4.838, 19.311], [6.016, 4.183, 24.638], [4.668, 10.026, 19.731], [4.264, 5.338, 24.21], [7.766, 1.35, 22.625], [6.27, 8.831, 18.976], [0.765, 5.338, 24.207], [9.515, 6.625, 24.582], [0.673, 1.424, 20.272], [4.265, 3.873, 22.821], [2.661, 7.867, 20.961], [9.514, 8.004, 23.113], [2.496, 2.647, 20.916], [4.267, 9.125, 22.818], [9.514, 1.374, 24.578], [6.316, 4.217, 17.141], [2.515, 8.005, 23.112], [4.108, 1.208, 20.535], [0.765, 0.089, 24.205], [7.679, 7.411, 18.836], [4.171, 6.497, 20.498], [2.235, 0.112, 20.394], [6.014, 9.432, 24.644], [4.125, 2.269, 18.778], [9.515, 4.185, 24.636], [1.435, 2.206, 18.541], [8.477, 0.507, 17.504], [7.326, 10.027, 20.116], [0.647, 6.766, 20.304], [6.015, 1.373, 24.577], [7.765, 3.873, 22.819], [6.012, 6.624, 24.584], [7.275, 5.943, 13.766], [9.652, 5.628, 19.695], [1.123, 5.006, 18.064], [10.423, 1.966, 13.844], [1.548, 4.832, 13.422], [9.484, 9.588, 16.708], [8.726, 1.772, 15.978], [7.879, 8.265, 15.203], [2.64, 8.42, 14.544], [3.205, 6.603, 12.836], [1.736, 4.817, 16.663], [2.77, 10.134, 17.528], [9.568, 6.888, 16.066], [5.414, 5.487, 12.383], [5.007, 7.522, 14.202], [3.646, 7.892, 13.574], [8.724, 3.849, 14.354], [0.835, 8.466, 16.157], [8.514, 5.48, 17.36], [0.846, 4.128, 15.654], [1.241, 10.348, 12.951], [4.906, 5.745, 16.184]]}, "structure_after_r2SCAN": {"cell_angstrom": [10.5, 10.5, 30.0], "elements": "Si Si O O O Si O Si Si O O Si O O Si O O O O O O Si O O Si Si Si Si O O O Si O O O O Si O Si O O O O O Si O O O Si O O Si O Si O O Si O O O Si O Si O O O O O Si O Si O Hf O Hf O O O O O O O O O Hf Hf Hf Hf O O O O O O O Hf Hf Hf O O O O O Hf Hf O O O O Hf O Hf O O O Hf O Hf Hf O Hf O O Hf O O O O Hf Hf Hf O Hf O O O O O Hf O Hf O O O O O O O La O O La O O P O O La O P O La La O O La", "tags": "1101001110111000010010110100001001100010000000110111110001011111001110111111111111212121212221121122212222212222121221221212122121211121211112221111111111111111111111", "positions_angstrom": [[9.222, 8.608, 10.319], [5.644, 7.485, 9.598], [6.332, 1.3, 5.356], [0.784, 7.63, 12.064], [5.314, 8.679, 8.564], [4.929, 1.329, 6.21], [7.919, 4.303, 11.84], [7.257, 3.607, 10.484], [1.52, 1.059, 13.766], [9.841, 3.925, 7.084], [5.782, 4.196, 10.532], [8.583, 4.93, 13.192], [10.203, 5.228, 10.38], [1.359, 10.039, 5.603], [8.41, 9.022, 7.551], [3.289, 8.158, 5.783], [5.456, 6.79, 6.58], [7.005, 9.704, 16.732], [3.045, 9.826, 7.796], [9.927, 9.384, 7.122], [4.42, 6.532, 10.139], [8.284, 3.799, 7.545], [1.195, 3.502, 11.69], [4.001, 8.958, 12.441], [10.483, 0.13, 6.248], [0.296, 9.148, 12.532], [7.74, 1.018, 6.131], [6.879, 6.454, 7.274], [4.402, 2.863, 6.29], [0.426, 1.409, 7.118], [1.743, 0.677, 15.333], [3.821, 6.833, 6.562], [3.861, 0.31, 5.52], [8.001, 1.43, 13.4], [10.373, 7.632, 9.759], [8.003, 7.577, 6.946], [0.567, 2.962, 7.51], [3.082, 6.84, 8.041], [0.864, 4.112, 10.26], [7.867, 2.301, 7.117], [8.279, 9.181, 9.143], [9.19, 0.723, 5.377], [6.716, 6.516, 8.894], [3.444, 5.372, 5.936], [4.472, 10.071, 8.569], [1.948, 3.514, 6.935], [10.056, 8.98, 13.941], [4.432, 10.327, 10.197], [2.856, 9.693, 6.166], [5.524, 2.349, 12.973], [7.225, 2.018, 10.914], [3.352, 5.739, 9.187], [6.018, 8.232, 10.985], [9.143, 2.118, 14.343], [8.104, 3.951, 9.137], [0.556, 2.949, 9.128], [3.469, 4.04, 6.886], [4.179, 4.154, 14.108], [7.447, 10.14, 6.913], [9.944, 5.706, 12.783], [6.766, 1.464, 12.37], [6.195, 10.451, 12.245], [10.149, 6.658, 11.202], [9.813, 9.743, 11.332], [3.98, 4.497, 8.391], [5.157, 0.792, 7.744], [2.146, 5.144, 10.011], [4.447, 1.675, 15.374], [5.142, 9.544, 11.446], [7.414, 4.981, 6.849], [4.262, 2.519, 14.018], [8.632, 7.422, 11.351], [6.375, 3.226, 18.627], [1.518, 7.593, 18.48], [8.326, 1.008, 20.161], [7.23, 4.586, 19.733], [10.071, 0.274, 18.995], [7.986, 2.012, 18.446], [10.013, 7.381, 20.742], [3.114, 3.582, 16.762], [2.709, 5.022, 20.31], [6.728, 7.035, 16.537], [2.942, 9.022, 24.311], [6.37, 7.203, 20.594], [2.94, 2.338, 22.786], [2.988, 3.523, 19.014], [6.44, 7.586, 22.791], [8.326, 6.215, 20.205], [4.69, 6.183, 22.305], [6.365, 1.856, 20.557], [9.942, 9.018, 24.316], [8.19, 8.705, 22.498], [2.94, 0.961, 24.258], [9.991, 2.12, 20.722], [2.783, 2.077, 13.402], [4.692, -0.328, 23.883], [3.196, 8.677, 18.901], [3.042, 1.18, 16.736], [2.941, 6.212, 24.261], [1.19, 8.705, 22.495], [1.193, 6.184, 22.304], [2.491, 5.891, 15.97], [1.19, 3.455, 22.493], [6.44, 2.338, 22.786], [8.192, -0.329, 23.884], [2.938, 3.77, 24.312], [8.189, 6.185, 22.305], [4.657, 7.239, 18.398], [4.689, 0.934, 22.302], [8.191, 4.921, 23.884], [1.193, 0.933, 22.3], [9.941, 2.337, 22.785], [4.728, 4.565, 18.851], [6.442, 3.766, 24.315], [5.074, 9.635, 19.289], [4.69, 4.922, 23.886], [8.192, 0.933, 22.301], [6.592, 8.4, 18.247], [1.191, 4.921, 23.883], [9.941, 6.208, 24.258], [1.075, 1.028, 19.996], [4.691, 3.456, 22.498], [3.112, 7.482, 20.634], [9.941, 7.587, 22.79], [2.952, 2.242, 20.635], [4.694, 8.708, 22.494], [9.941, 0.957, 24.254], [6.678, 4.098, 16.897], [2.942, 7.588, 22.788], [4.547, 0.791, 20.189], [1.192, -0.328, 23.882], [8.159, 7.182, 18.532], [4.62, 6.146, 20.18], [2.672, -0.268, 20.104], [6.44, 9.016, 24.32], [4.531, 1.955, 18.485], [9.941, 3.768, 24.313], [1.805, 1.896, 18.308], [8.646, 0.243, 17.306], [7.732, 9.889, 19.195], [1.037, 6.278, 19.937], [6.442, 0.956, 24.253], [8.191, 3.456, 22.496], [6.438, 6.207, 24.261], [7.417, 5.842, 13.837], [9.919, 5.238, 19.371], [1.522, 4.81, 18.06], [10.621, 1.883, 13.71], [1.628, 4.763, 13.421], [9.617, 9.325, 16.499], [8.97, 1.608, 15.841], [8.04, 8.162, 14.903], [2.82, 8.308, 14.508], [3.315, 6.518, 12.783], [1.933, 4.604, 16.587], [2.996, 9.789, 17.248], [9.72, 6.692, 15.747], [5.517, 5.396, 12.381], [5.173, 7.416, 14.082], [3.797, 7.8, 13.504], [8.934, 3.753, 14.27], [1.005, 8.3, 16.033], [8.878, 5.197, 17.03], [0.83, 4.054, 15.713], [1.462, 10.296, 12.757], [5.071, 5.654, 16.224]]}, "run_times": ["melt and quench of 2 cells with the learned potential PET-MAD, 64 runs (166 atoms): 2,518 to 6,995 s each on 4 vCPUs (AMD EPYC, Intel Xeon).", "r²SCAN relaxation, 128 runs (166 atoms): 120 to 967 s each on 16 vCPUs (AMD EPYC, Intel Xeon).", "HSE06 single point, 4 runs (166 atoms): 465 to 1,938 s each on 16 vCPUs (AMD EPYC, Intel Xeon)."]}